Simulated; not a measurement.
{"formula": "BiCu2AlS4", "space_group": "I-42m", "property": "refractive index and optical absorption", "method": {"name": "r²SCAN by independent particles, moved to HSE06's gap, without excitons, local fields, phonons or spin–orbit coupling", "program": "dft", "known_error": "In our tests on 54 crystals with direct gaps over 1.2 eV, it missed the refractive index measured below the gap by 3% on average, while Abbe numbers were about a quarter too high, and absorption near the edge was often only half the measured."}, "notes": ["If p, d or f levels of Bi form a band edge, spin–orbit coupling mixes them, which can brighten a weak or forbidden transition, though not one that parity forbids, and can shrink the spread between polarisations.", "The onsets share the error of HSE06's gap. In our tests on 56 compounds of Tl, Pb or Bi, HSE06 without spin–orbit coupling missed the measured gap by 0.5 eV on average, and was usually too wide.", "The remaining notes are on the crystal's structure and ground state.", "The ground state's two gaps alone don't show whether spin–orbit coupling has inverted the bands.", "r²SCAN puts Cu's and Ag's filled d levels too high, so such a compound's gap is typically 0.6 to 1.1 eV too narrow, and can close.", "With spin–orbit coupling a gap in r²SCAN is usually too narrow, unless the bands are inverted, so it needn't be nearer the real one than the gap without."], "caution": "Some of these results are doubtful; see the notes after them.", "structure": {"cell": {"a": 5.666, "c": 10.477}, "sites": [["Bi", "2a", 0, 0, 0], ["Cu", "4d", 0, 0.5, 0.25], ["Al", "2b", 0, 0, 0.5], ["S", "8i", 0.2152, 0.2152, 0.3604]], "relaxed_in": "r²SCAN", "starting_structure": "a calculated one from the Alexandria database"}, "values": {"refractive_index_at_long_wavelengths": 2.8, "electronic_permittivity": 7.83, "refractive_index_at_589_nm": 3.2, "refractive_index_at_589_nm_by_polarisation": {"across c": 3.3, "along c": 2.98}, "birefringence_at_long_wavelengths": 0.185, "birefringence_at_589_nm": 0.32, "abbe_number": null, "onset_of_direct_absorption_at_1_per_μm_eV": 1.8, "onset_above_band_gap_eV": 0.61, "onset_of_direct_absorption_at_10_per_μm_eV": 2.54, "direct_absorption_at_589_nm_per_μm": 3.4, "efficiency_of_an_ideal_solar_cell_0.5_μm_thick_by_direct_absorption_percent": 16.3}, "ground_state": {"method": "r²SCAN", "program": "dft", "energy_above_hull_meV_per_atom": 71, "magnetic_order": "none"}, "notes_on_the_results": {"notes": ["Every transition is moved up by 0.69 eV, which makes the least direct gap 1.59 eV, as in HSE06. The band gap in HSE06 is 1.19 eV, and without phonons nothing is absorbed between the two.", "The transition across r²SCAN's least direct gap, at Γ, is forbidden or nearly so: its Kane energy 2|p|²/m is under 0.01 eV. The first transition at that point whose mean Kane energy is 1 eV or more lies 1.71 eV higher.", "Some polarisation reaches 1 per μm at 1.79 eV, and at 2.19 eV all of them do, a spread of 0.40 eV. By axis, it is first reached at 1.79 eV across c and 2.19 eV along c.", "Up to 9 eV, the mean ε₂, smoothed, has peaks of 8.4 at 3.4 eV, 9.5 at 6.0 eV and 10 at 6.7 eV.", "Light of 589 nm lies above the direct gap, so the index there is the real part of a complex one, which we haven't tested and which can change fast with the wavelength. The mean index rises by 0.4202 from 656 to 486 nm, for an Abbe number of 5.2, which doesn't count, since the crystal absorbs at or near those wavelengths.", "Sunlight (AM1.5G) offers 40.4 mA/cm² above the band gap of 1.19 eV, of which a film 500 nm thick on a mirror, with no reflection at its front, absorbs 20.1 by direct transitions. With only the radiative loss of a perfect absorber with that gap, a film's efficiency would be 16.3%. With so indirect a gap a real film also absorbs with a phonon's help, as silicon does, and could be far more efficient.", "Spin–orbit coupling, which is left out, narrows the least direct gap by 0.37 eV, and may move the onsets by as much. The absorption at 589 nm could then be much stronger. A solar cell's efficiency could be far from this one."]}, "run_times": {"this_property": ["HSE06 single point with band energies (8 atoms, 5×5×5 k-mesh, bands at 7 k-points): 48 s on 16 vCPUs (AMD EPYC).", "HSE06 single point (8 atoms, 5×5×5 k-mesh): 23 s on 16 vCPUs (AMD EPYC).", "r²SCAN single point with independent-particle optics, 2 runs (8 atoms, 200 k-points): 16 s (1 k-point for the optics, 12 empty bands) and 2.5 min (33 empty bands) on 4 vCPUs (AMD EPYC).", "Together these used 30 vCPU-minutes."]}}